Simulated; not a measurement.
{"formula": "K4Co3F12", "space_group": "C2/m", "property": "band gap", "method": {"name": "HSE06, without phonons or spin–orbit coupling", "program": "dft", "known_error": "In our tests on 44 magnetic insulators of 3d metals, HSE06 missed the measured gap, mostly an edge of absorption, by 0.7 eV on average, and was usually too wide."}, "notes": ["The least direct gap is taken within one spin.", "Excitations within a partly filled d shell can absorb light far below this gap.", "Coordinates of k are in the reciprocal axes of the conventional cell.", "The remaining notes are on the crystal's structure and ground state.", "r²SCAN+U can choose the wrong magnetic order, or give one to a crystal that really has none.", "With a U, an order of the d orbitals can distort a crystal far more than it really does."], "caution": "The crystal's structure or ground state is in some doubt; see the notes after the results.", "structure": {"cell": {"a": 9.884, "b": 5.689, "c": 9.769, "beta": 109.32}, "sites": [["K", "4i", 0.1391, 0, 0.4122], ["K", "4i", 0.29, 0, 0.8662], ["Co", "2a", 0, 0, 0], ["Co", "4i", 0.4182, 0, 0.2551], ["F", "4i", 0.2086, 0, 0.1278], ["F", "4i", 0.3833, 0, 0.6409], ["F", "8j", 0.0489, 0.2612, 0.8807], ["F", "8j", 0.1224, 0.2516, 0.6447]], "relaxed_in": "r²SCAN+U (U = 2.3 eV on Co)", "starting_structure": "a guess, made by putting other elements into another crystal's structure, and relaxing or resizing it with learned potentials"}, "values": {"band_gap_eV": 2.53, "gap_type": "between opposite spins", "valence_top_at": "zone-boundary point k = (1, 0, 0)", "conduction_bottom_at": "zone-boundary point k = (1, 0, 0)", "least_direct_gap_eV": 3.83, "least_direct_gap_at": "zone-boundary point k = (1, 0, −0.5)", "sizes_of_the_largest_moments_within_atomic_spheres_μB": {"Co": 3.14, "F": 0.15}}, "ground_state": {"method": "r²SCAN+U", "program": "dft", "energy_above_hull_meV_per_atom": 4, "band_gap_eV": 1.45, "magnetic_order": "ferrimagnetic", "kind_of_order_is_decided_in_this_method": false}, "notes_on_the_results": {"notes": ["The valence top is in the majority spin, and the conduction bottom in the other.", "The remaining notes are on the crystal's structure and ground state.", "The crystal's relaxation began in space group R-3m with 19 atoms in the primitive cell, and didn't keep that symmetry.", "The magnetic order is undecided, since the lowest states are too close to rank with confidence."]}, "run_times": {"this_property": ["HSE06 single point with band energies (19 atoms, 30 k-points, bands at 6 k-points, spin-polarised): 87 s on 16 vCPUs (Intel Xeon)."]}}